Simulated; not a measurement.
{"formula": "TiP4O12", "space_group": "C2/c", "property": "spin–orbit splittings at the band edges", "method": {"name": "r²SCAN with spin–orbit coupling", "program": "dft", "known_error": "In our tests on 11 semiconductors with no atom heavier than tellurium, r²SCAN's split-off energies were typically 5% under the measured ones (in Carrier and Wei, arXiv:cond-mat/0403409), while its gaps are usually too narrow, and its spin splittings have had only one test against measurement (Sakano et al., arXiv:1205.3005)."}, "notes": ["The bands, and so the gap, were made self-consistent with spin–orbit coupling, with no atom moved.", "The crystal has an inversion, which with time reversal keeps every level twofold, so no band's spins are split.", "Coordinates of k are in the reciprocal axes of the conventional cell.", "The remaining notes are on the crystal's structure and ground state.", "The gap in r²SCAN is typically 20 to 30% too narrow, by our tests."], "caution": "The crystal's structure or ground state is in some doubt; see the notes after the results.", "values": {"r²SCAN_gap_without_the_coupling_eV": 2.41, "r²SCAN_gap_with_the_coupling_eV": 2.41, "valence_top_at": "near k = (0.04, 0.54, 0)", "conduction_bottom_at": "zone-boundary point k = (1, 0, 0)", "valence_spin_splitting_meV": 0, "valence_spin_splitting_coefficient_α_eV_Å": 0, "conduction_spin_splitting_meV": 0, "conduction_spin_splitting_coefficient_α_eV_Å": 0}, "structure": {"cell": {"a": 11.806, "b": 8.191, "c": 9.799, "beta": 116.92}, "sites": [["Ti", "4c", 0.25, 0.25, 0], ["P", "8f", -0.0086, 0.2422, 0.0282], ["P", "8f", 0.1812, 0.0057, 0.6959], ["O", "8f", 0.0324, 0.3875, 0.4058], ["O", "8f", 0.057, 0.0967, 0.1547], ["O", "8f", 0.0715, 0.2429, 0.9413], ["O", "8f", 0.1409, 0.1545, 0.5818], ["O", "8f", 0.228, 0.0693, 0.8556], ["O", "8f", 0.2267, 0.4037, 0.8354]], "relaxed_in": "r²SCAN", "starting_structure": "a calculated one from the Materials Project"}, "ground_state": {"method": "r²SCAN", "program": "dft", "energy_above_hull_meV_per_atom": 45, "magnetic_order": "none"}, "notes_on_the_results": {"notes": ["Without the coupling, neither edge is a threefold level that lies clear of the other bands, so no split-off energy is given.", "The remaining notes are on the crystal's structure and ground state.", "Another structure of this formula, one from the Materials Project in space group Pbcn, lies 28 meV per atom below the crystal."]}, "run_times": {"this_property": ["r²SCAN+SOC single point with band energies (34 atoms, 30 k-points, with a search for the band edges over many further k-points): 50 s on 16 vCPUs (Intel Xeon)."]}}